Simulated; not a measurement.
{"material": "amorphous Ge₁₃Se₆₂Te₂₅", "nominal_atomic_percent": {"Ge": 13.0, "Se": 62.0, "Te": 25.0}, "how_its_cells_were_made": "A learned potential (a NEP) cooled 6 melts of about 100 atoms (starting temperature 1200 K) at 0.7 K/ps, under 0.3 GPa, and another, PET-MAD, annealed them. VASP, in r²SCAN+rVV10 without spin, then relaxed each glass's atoms and volume at 0 K. The melts were cooled under a load, which was chosen to bring six trial glasses near their measured densities. So fast a quench leaves more disorder than a real glass has, and the composition may really crystallise or unmix.", "cells": 6, "density": {"method": "The volume that VASP's r²SCAN+rVV10 gave after the learned potential's quench.", "known_error": "It was about 4% under the measured density in 32 chalcogenide glasses and films.", "g_per_cm3": 4.69}, "thermal_conductivity": {"method": "Calculated by the harmonic theory of Allen and Feldman, in r²SCAN+rVV10 without spin, by our plane-wave PAW DFT code. That relaxed each cell's atoms again at its volume, to 0.003 eV/Å, and found its force constants by perturbation theory, at 300 eV and Γ. They were interpolated to 4×4×4 wavevectors, with the long-ranged forces of the Born charges. Those forces are left out in cells 1, 2, 4, 5 and 6, where the filled and empty levels at that k-point, which may be a defect's, lie within 0.5 eV, and the levels there are smeared by 0.05 eV. A mode's diffusivity sums its couplings to the others by the heat flux, and we gave that sum's delta function a Gaussian's standard deviation of 0.32 to 0.33 meV, which is four spacings of the lower half of the modes. The modes have Bose–Einstein statistics, and the structure is frozen at every temperature. Anharmonicity, the long free paths of sound waves, any electrons' heat and a film's interfaces are left out.", "known_error": "It usually reads low, and it failed its check on changes. For about 35 chalcogenide glasses and films at room temperature, it gave a median of about 0.75 of the measured value, and 0.6 to 1.15 for eight in ten. Most bulk selenides read about 0.7, as did Ge₂Sb₂Te₅, the best-measured film, while one laboratory's films and two Te-rich glasses mostly read high. It followed the changes among bulk Ge–Ga–Se glasses, but among like tellurides it did worse than assuming none. Other temperatures are unchecked, and many such glasses soften or crystallise below 600 K.", "numerical_tests": "In tests on about ten chalcogenide cells, another k-point moved the value at 300 K by up to 4%, and the recommended 500 eV by about 1% at most. Leaving out the Born charges' forces lowered it by 2 to 6%. VASP's force constants, with our own sum, gave 7% more in one cell. Twice the atoms moved GeSe₂'s by −1 ± 3%.", "cautions": ["Some of these results are doubtful; see the notes after them."], "at_300_k_w_per_m_k": 0.131, "its_standard_error_over_the_cells": 0.002, "by_cell_at_300_k_w_per_m_k": {"1": 0.124, "2": 0.13, "3": 0.126, "4": 0.132, "5": 0.135, "6": 0.138}, "thermal_diffusivity_at_300_k_mm2_per_s": 0.106, "by_temperature_w_per_m_k": {"100 K": 0.123, "150 K": 0.127, "200 K": 0.129, "250 K": 0.13, "300 K": 0.131, "400 K": 0.131, "500 K": 0.132, "600 K": 0.132}, "notes_on_the_results": {"cautions": ["In cells 3 and 5, some interpolated modes away from Γ are imaginary, and are left out."]}}, "minimum_thermal_conductivity": {"method": "Cahill and Pohl's formula, for comparison, with the speeds of sound from Voigt's averages of VASP's r²SCAN+rVV10 elastic constants. For those a learned potential proposed how the ions follow a strain.", "known_error": "It reads high. For about 35 chalcogenides, the value at 300 K was a median 1.3 times the measured one, and 1.1 to 2.1 for eight in ten. Such cells' Young's moduli average about 14% under the measured ones, so the speeds are probably a little low.", "longitudinal_and_transverse_speeds_km_per_s": [2.1, 1.15], "at_300_k_w_per_m_k": 0.24, "at_high_temperature_w_per_m_k": 0.24}, "thermodynamics": {"method": "Our harmonic sums over the same r²SCAN+rVV10 modes of our DFT code, at constant volume.", "known_error": "They weren't checked against measurements. They leave out anharmonicity, expansion, the glass transition and the configurational entropy.", "heat_capacity_j_per_g_k": {"100 K": 0.204, "150 K": 0.236, "200 K": 0.251, "250 K": 0.259, "300 K": 0.264, "400 K": 0.269, "500 K": 0.272, "600 K": 0.273}, "vibrational_entropy_at_300_k_j_per_k_and_mole_of_atoms": 44.6, "zero_point_energy_mev_per_atom": 23.8}, "vibrations": {"method": "Our sums over the same harmonic r²SCAN+rVV10 modes and Allen–Feldman diffusivities of our DFT code, with the cells pooled. A participation ratio is 1 where all atoms share a mode's energy equally.", "known_error": "They weren't checked against measurements. In four cells of various glasses, VASP's wavenumbers agreed within about 5 cm⁻¹ (root mean square). So small a cell describes the lowest band poorly, and overstates a localised mode's participation ratio.", "columns": ["per cent of the modes", "their mean diffusivity in mm²/s", "per cent of the conductivity at 300 K", "their mean participation ratio at Γ", "per cent of the infrared intensity at Γ, by the Born charges of cell 3"], "by_wavenumber_per_cm": {"0 to 20": [3.6, 0.417, 14.9, 0.38, 0.7], "20 to 40": [10.9, 0.257, 27.6, 0.47, 2.5], "40 to 60": [12.6, 0.177, 21.9, 0.44, 3.1], "60 to 80": [12.2, 0.133, 15.9, 0.44, 5.7], "80 to 100": [11.1, 0.097, 10.5, 0.39, 6.2], "100 to 120": [8.0, 0.057, 4.4, 0.27, 8.0], "120 to 140": [4.4, 0.031, 1.3, 0.2, 7.5], "140 to 160": [2.1, 0.011, 0.2, 0.08, 4.1], "160 to 180": [3.7, 0.012, 0.4, 0.08, 9.3], "180 to 200": [6.2, 0.013, 0.7, 0.1, 6.1], "200 to 220": [5.6, 0.01, 0.5, 0.08, 3.2], "220 to 240": [4.3, 0.005, 0.2, 0.05, 6.4], "240 to 260": [4.5, 0.014, 0.5, 0.09, 16.7], "260 to 280": [5.1, 0.012, 0.5, 0.1, 11.3], "280 to 300": [3.7, 0.007, 0.2, 0.07, 5.6], "300 to 320": [1.9, 0.004, 0.1, 0.05, 3.7], "320 to 340": [0.1, 0.0, 0.0, 0.04, 0.0]}}, "run_times": ["r²SCAN+rVV10 relaxation, perturbation theory and Allen–Feldman sums in our DFT code, 5 runs (100 atoms): 1,066 to 2,921 s each on 16 vCPUs (AMD EPYC).", "r²SCAN+rVV10 relaxation, perturbation theory with a field and Allen–Feldman sums in our DFT code (100 atoms): 1,462 s on 16 vCPUs (AMD EPYC)."]}